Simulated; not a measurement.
{"formula": "K2MgI2Br2", "space_group": "C2/m", "property": "Bader charges", "method": {"name": "r²SCAN+rVV10, with Bader's analysis of the density", "program": "our DFT code", "known_error": "In our tests on over 100 crystals, our DFT code's and VASP's mean charges of an element differed by 0.01 e in the median, and by about 0.3 e at most, in perchlorates, where our DFT code's match a calculation with all the electrons."}, "notes": ["A Bader charge is not an oxidation state: in a salt it's usually smaller, and in an alloy it also counts how the atoms share the space.", "Our own script averages the atoms' charges, and gives any maximum of the density on a bond between two like atoms of a non-metal or metalloid to those atoms.", "The values leave out spin–orbit coupling.", "The remaining notes are on the crystal's structure and ground state.", "The gap of a halide in r²SCAN+rVV10 is typically 25 to 35% too narrow, by our tests.", "With spin–orbit coupling a gap in r²SCAN+rVV10 is usually too narrow, so it needn't be nearer the real one than the gap without."], "structure": {"cell": {"a": 16.064, "b": 4.371, "c": 8.085, "beta": 119.98}, "sites": [["K", "4i", 0.1537, 0, 0.6143], ["Mg", "2a", 0, 0, 0], ["I", "4i", 0.4739, 0, 0.2281], ["Br", "4i", 0.1814, 0, 0.2362]], "relaxed_in": "r²SCAN+rVV10", "starting_structure": "a calculated one from the Alexandria database"}, "values": {"mean_charges_e": {"K": 0.84, "Mg": 1.7, "I": -0.84, "Br": -0.85}, "mean_basin_volumes_Å3": {"K": 22.2, "Mg": 6.5, "I": 51.7, "Br": 42.3}}, "ground_state": {"method": "r²SCAN+rVV10", "program": "our DFT code", "energy_above_hull_meV_per_atom": 65, "magnetic_order": "none"}, "notes_on_the_results": {"notes": ["The basins leave out 3% of the cell, where the density is under 0.001 electrons per bohr³."]}, "run_times": {"this_property": ["Our DFT code, r²SCAN+rVV10 single point with Bader charges (7 atoms, 200 k-points): 13 s on 4 vCPUs (AMD EPYC)."]}}